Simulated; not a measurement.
{"formula": "CeCo2Ge2", "space_group": "I4/mmm", "property": "surface energy and work function", "of": {"face": "(1 0 1)", "termination": "half a plane of Ce, with Co at 0.95 Å beneath it as cut"}, "method": {"name": "r²SCAN on a slab", "program": "dft"}, "notes": ["The cut leaves half of one plane on each side, and a face that ends in a whole plane can have very different values.", "The cut breaks 18.4 Ce–Co (3.18 Å), 18.4 Ce–Ge (3.21 Å) and 9.2 Co–Ge (2.34 Å) bonds per nm², for the two new faces together.", "The slab is bare and stoichiometric. A learned potential (PET-OMat) chose its cut and starting positions, from which r²SCAN relaxed it.", "The remaining notes are on the crystal's structure and ground state.", "r²SCAN leaves the 4f electron of trivalent Ce at the Fermi level, which can make an insulator a metal. A partly filled 4f shell has several states in r²SCAN, and a calculation can end in one that is up to 0.1 eV per atom above the lowest.", "r²SCAN can give a metal moments that are too large, or that the real one lacks, and can choose the wrong order."], "caution": "Some of these results are doubtful; see the notes after them.", "values": {"surface_energy_J_per_m2": null, "work_function_eV": null}, "structure": {"cell": {"a": 4.144, "c": 9.631}, "sites": [["Ce", "2a", 0, 0, 0], ["Co", "4d", 0, 0.5, 0.25], ["Ge", "4e", 0, 0, 0.364]], "relaxed_in": "r²SCAN", "starting_structure": "a calculated one from the Materials Project", "slab": {"atoms": 30, "thickness_A": 11.4, "surface_cell": {"a": 4.14, "b": 10.48, "gamma": 90.0}}}, "ground_state": {"method": "r²SCAN", "program": "dft", "energy_above_hull_meV_per_atom": 0, "magnetic_order": "ferrimagnetic"}, "notes_on_the_results": {"notes": ["Those differ slightly, which adds to the error of any difference between the runs, and can by itself fail a check.", "The slab, or the cell that it's set against, may not have kept the crystal's state of spins and orbitals. So its figures are unreliable, and none is given as a value.", "The remaining notes are on the crystal's structure and ground state.", "Learned potentials relaxed some other structures of this formula and put them higher, and DFT didn't calculate them, so one may still be lower."], "on_the_method": {"known_error": "None applies, since it gives no value."}}, "run_times": {"this_property": ["The learned potential PET-OMat, first guess at the structure, which DFT may not use (5 atoms): 8 s on 4 vCPUs (AMD EPYC).", "The learned potential PET-OMat, screening and relaxations of candidate slabs, 3 runs (at most 96 atoms): from 30 s (1 face) to 4.2 min (12 faces) on 16 vCPUs (AMD EPYC), summing to 5.3 min.", "r²SCAN relaxation in a fixed cell, 4 runs (spin-polarised, cell with vacuum): from 35 s (15 atoms, 81 k-points, 4 steps) to 4.1 min (25 atoms, 45 k-points, 13 steps) on 16 vCPUs (AMD EPYC), summing to 9.5 min.", "r²SCAN single point, 3 runs (spin-polarised): from 37 s (5 atoms, 3,528 k-points) to 3.0 min (30 atoms, 84 k-points, cell with vacuum) on 16 vCPUs (AMD EPYC), summing to 6.0 min.", "r²SCAN single point, 3 runs (spin-polarised): from 26 s (5 atoms, 14×14×14 k-mesh) to 2.6 min (10 atoms, 1,512 k-points) on 4 vCPUs, summing to 5.3 min.", "r²SCAN single point (10 atoms, 1,372 k-points, spin-polarised): 6 s on one H100 GPU.", "r²SCAN single point, 2 runs (15 atoms, 196 k-points, spin-polarised, cell with vacuum): 4.7 to 12 min each on 16 vCPUs (AMD EPYC).", "r²SCAN single point (30 atoms, 98 k-points, spin-polarised, cell with vacuum): 20 min on 32 vCPUs (AMD EPYC).", "r²SCAN relaxation in a fixed cell, with its SCF unconverged (30 atoms, 45 k-points, spin-polarised, cell with vacuum): 12 min on 16 vCPUs (AMD EPYC).", "r²SCAN relaxation in a fixed cell (30 atoms, 45 k-points, spin-polarised, cell with vacuum, 4 steps): 48 min on 32 vCPUs (AMD EPYC).", "Together these used 50 vCPU-hours and 6 s of an H100.", "These runs were for 5 cuts of its faces together."]}}